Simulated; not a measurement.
{"formula": "K3MnPu2Se6", "space_group": "C2/m", "property": "relaxed structure and formation energy", "method": {"name": "r²SCAN+rVV10", "program": "dft", "known_error": "On compounds of Pa to Cm in our tests, with or without rVV10, it missed over 50 measured formation enthalpies by 0.07 to 0.08 eV per atom and 147 volumes by 2.2% on average."}, "notes": ["A learned potential took the relaxation's first steps, and DFT finished it. No distortion of lower symmetry was looked for, except any that an order of spins or orbitals brings, so the crystal may be unstable against one.", "The values with spin–orbit coupling rest on a further run, with no atom moved and the spins started along c. All the others leave it out. With Pa to Cm we haven't tested the coupling's effect on the formation energy against measurement, and it can differ much between functionals and between programs.", "The hull is built from a list of measured and predicted phases of these elements, in the same method. Most of those were relaxed by a learned potential and then loosely by DFT, which in a few left the potential's cell as it was.", "In our tests the cohesive energies of 22 transition metals missed by 0.4 eV per atom on average, and a compound carries its elements' errors in proportion.", "In our tests the cohesive energies of Th to Cm missed by up to 1 eV per atom.", "The density takes Pu's mass number as 244.", "A label such as K1 counts that element's sites, in the structure's order.", "Our list of phases has no other structure of this formula, so none was compared.", "A partly filled 5f shell has several states in r²SCAN, and a calculation can end in one that is up to 0.1 eV per atom above the lowest, with another gap and another ranking of the magnetic orders.", "The moments on plutonium are the spins alone, without the orbital moment, which opposes the spin and is usually as large or larger. The real moments on plutonium, and their order, may be quite different, or they may vanish. With five 5f electrons plutonium's real moment is about 1 μB at most, and with six it is zero, so a larger spin here doesn't mean a larger real moment.", "Plutonium has no stable isotope, so this crystal is radioactive.", "Without a U, r²SCAN+rVV10 can turn an insulating sulfide or selenide with moments into a metal, as r²SCAN did GaV₄S₈ in our tests, though most such metals had no gap in HSE06 either.", "r²SCAN+rVV10 can give a metal moments that are too large, or that the real one lacks, and can choose the wrong order."], "caution": "Some of these results are doubtful; see the notes after them.", "structure": {"cell": {"a": 7.176, "b": 12.526, "c": 7.905, "beta": 108}, "sites": [["K", "2a", 0, 0, 0], ["K", "4g", 0, 0.3324, 0], ["Mn", "2d", 0, 0.5, 0.5], ["Pu", "4h", 0, 0.1664, 0.5], ["Se", "4i", 0.2414, 0, 0.7062], ["Se", "8j", 0.229, 0.3388, 0.702]], "relaxed_in": "r²SCAN+rVV10", "before_relaxation": {"source": "a calculated one from the Alexandria database", "space_group": "C2/m", "cell": {"a": 7.217, "b": 12.504, "c": 7.998, "beta": 107.53}, "sites": [["K", "2a", 0, 0, 0], ["K", "4g", 0, 0.3324, 0], ["Mn", "2d", 0, 0.5, 0.5], ["Pu", "4h", 0, 0.1666, 0.5], ["Se", "4i", 0.2443, 0, 0.699], ["Se", "8j", 0.2272, 0.339, 0.6987]]}}, "values": {"formation_energy_eV_per_atom": -1.56, "energy_above_hull_meV_per_atom": 27, "cohesive_energy_eV_per_atom": 4.05, "band_gap_eV": 0.0, "states_at_fermi_level_per_eV_per_atom": 0.29, "unenhanced_sommerfeld_coefficient_mJ_per_K2_per_mol_of_atoms": 0.68, "density_g_per_cm3": 5.57, "volume_Å3_per_atom": 28.16, "magnetic_order": "ferromagnetic", "kind_of_order_is_decided_in_this_method": false, "net_moment_μB_per_formula_unit": 14.0, "formation_energy_with_spin_orbit_eV_per_atom": -1.56, "band_gap_with_spin_orbit_eV": 0.0, "states_at_fermi_level_with_spin_orbit_per_eV_per_atom": 0.42, "dimensions_of_bonding": 3, "is_polar": false, "nearest_neighbours_Å": {"Mn–Se": 2.78, "Pu–Se": 2.87, "K–Se": 3.25}, "neighbours": {"K1": "6 Se (4 at 3.25 and 2 at 3.30 Å) [KSe₆ octahedron, angles 77 to 103°]", "K2": "6 Se (2 at 3.25, 2 at 3.26 and 2 at 3.33 Å) [KSe₆ octahedron, angles 77 to 102°]", "Mn": "6 Se (4 at 2.78 and 2 at 2.82 Å) [MnSe₆ octahedron, angles 87 to 93°]", "Pu": "6 Se (4 at 2.87 and 2 at 2.88 Å) [PuSe₆ octahedron, angles 83 to 95°]", "Se1": "1 Mn at 2.82 Å, 2 Pu at 2.87 Å and 3 K (2 at 3.25 and 1 at 3.30 Å)", "Se2": "1 Mn at 2.78 Å, 2 Pu at 2.87 and 2.88 Å and 3 K (1 at 3.25, 1 at 3.26 and 1 at 3.33 Å)"}, "lowest_mixture_of_other_formulas": [{"formula": "KPuSe2", "space_group": "R-3m", "share_of_atoms": 0.635, "formation_energy_eV_per_atom": -1.837, "structure_is_from": "Alexandria"}, {"formula": "K2Mn3Se4", "space_group": "P2/c", "share_of_atoms": 0.25, "formation_energy_eV_per_atom": -1.179, "structure_is_by_analogy": true}, {"formula": "K2Se3", "space_group": "Cmc2_1", "share_of_atoms": 0.079, "formation_energy_eV_per_atom": -0.957, "structure_is_from": "the Materials Project"}, {"formula": "KPu2Se6", "space_group": "Immm", "share_of_atoms": 0.036, "formation_energy_eV_per_atom": -1.406, "structure_is_by_analogy": true}], "energy_above_that_mixture_meV_per_atom": 27}, "notes_on_the_results": {"notes": ["The states at the Fermi level are averaged over about 0.1 eV. Its bands overlap so little that this average may be what gives it most of them, so they and the Sommerfeld coefficient are only rough.", "Through its 6 Se, Mn shares edges with 6 Pu. Through its 6 Se, Pu shares edges with 3 Mn and 3 Pu. That count leaves out K.", "The formation energy is relative to bcc K, antiferromagnetic δ-Mn (lower in r²SCAN+rVV10 than its usual form), distorted δ-Pu (not its usual form, antiferromagnetic in r²SCAN+rVV10, unlike the real metal) and trigonal Se.", "The magnetic order is undecided, since the lowest states are too close to rank with confidence.", "Any gap is under 0.05 eV, as the valence and conduction bands touch or nearly do. r²SCAN puts the filled 5f levels of plutonium too high and the empty ones too low, which can close a gap, and then makes its magnetic order unreliable.", "With spin–orbit coupling it has no gap, as the valence and conduction bands, of both spins together, touch. Without it there is none, as they touch."]}, "run_times": {"relaxation_and_ground_state": ["The learned potential PET-OMat, first guess at the structure, which DFT may not use (12 atoms): 10 s on 4 vCPUs (Intel Xeon).", "r²SCAN+rVV10 single point (12 atoms, 30 k-points, spin-polarised): 3.8 min on 4 vCPUs (Intel Xeon).", "r²SCAN+rVV10 single point, 17 runs (spin-polarised): from 80 s (12 atoms, 180 k-points, light settings) to 18 min (24 atoms, 144 k-points) on 16 vCPUs, summing to 78 min.", "r²SCAN+rVV10 relaxation, 2 runs (spin-polarised): 8.6 min (12 atoms, 120 k-points, 8 steps) and 10 min (24 atoms, 32 k-points, 5 steps) on 16 vCPUs (Intel Xeon).", "r²SCAN+rVV10 single point with band energies, 4 runs (12 atoms, 288 k-points, spin-polarised): from 3.5 min (bands at 20 k-points) to 4.5 min (bands at 34 k-points) on 16 vCPUs (Intel Xeon), summing to 16 min.", "r²SCAN+rVV10 single point with density of states (12 atoms, 4×4×4 k-mesh, 8×8×8 k-mesh for the density of states, spin-polarised): 3.4 min on 16 vCPUs (Intel Xeon).", "r²SCAN+rVV10+SOC single point with density of states (12 atoms, 4×4×4 k-mesh, 8×8×8 k-mesh for the density of states): 13 min on 16 vCPUs (Intel Xeon).", "r²SCAN+rVV10+SOC single point with band energies (12 atoms, 4×4×4 k-mesh, bands at 17 k-points): 14 min on 16 vCPUs (Intel Xeon).", "Together these used 38 vCPU-hours."]}}